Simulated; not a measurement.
{"title": "On bare monoclinic HfO₂(-111), one Hf atom takes 3 tfac", "sort": "removal by an acid", "process": "A model of a step in thermal atomic layer etching. Materials and reagents are varied systematically, so this pair needn't be a known or workable etch.", "surface": "bare monoclinic HfO₂(-111). The reacting atom is one of the top Hf atoms, chosen for its low coordination. It starts with 6 O as neighbours.", "notation": "Each energy is that of its equation's right side less the left, so it's negative where energy is released. What isn't in square brackets is a gas. tfac is trifluoroacetylacetonate.", "series": [{"series": "On oxides, a metal atom takes 3 tfac", "what_changes": "the surface", "here": "bare monoclinic HfO₂(-111)"}, {"series": "On bare monoclinic HfO₂(-111), one Hf atom takes 3 of an anionic ligand", "what_changes": "the ligand", "here": "tfac"}, {"series": "On bare monoclinic HfO₂(-111), one Hf atom takes one tfac after another", "what_changes": "their number", "here": 3}], "method": {"slab": "The slab was cut from the bulk crystal, with 3 trilayers, of which the lowest is held. Its back is bare and relaxed. For this record DFT relaxed all but the 36 held atoms of the slab's 108 (Hf₃₆O₇₂), in a periodic cell of 11.87 by 12.09 Å at 114° (1.31 nm²) that is 27.5 Å high.", "dft": "Plane-wave PAW DFT in our DFT code, with a cutoff of 570 eV (around which the plane waves fade out), the Γ point alone, Gaussian smearing of 0.02 eV and a dipole correction. Each gas is one molecule in a box, at the same cutoff. Structures were converged on r²SCAN+rVV10's own forces, to 0.03 eV/Å unless a doubt says otherwise, by our optimiser, in which a learned potential only chooses the next point. Each energy is then a single point with a search for lower electronic states, magnetic ones included. The values in HSE06-D3(BJ), rev-vdW-DF2, RPBE and ωB97M-V are such single points on r²SCAN+rVV10's structures, and not those methods' own minima or saddles. RPBE has no dispersion term, so can put a state that dispersion binds, as it does a large adsorbed molecule, far too high.", "search": "Each changed surface was searched with the potential PET-MAD-S 1.6, learned from r²SCAN without spin, with D3(BJ) added, in 480 to 960 relaxations from random starts, short hot dynamics, ligands placed anew, hops of anions and hops of protons. Only forms in which every ligand is whole and bonded to the reacting atom, and no other metal atom has moved by over 1.6 Å, were counted. Those counts include a deeper search, from new starts and with more moves of anions, for the surface with 2 tfac on its Hf atom and 2 H on its O atoms and the surface with 3 tfac on its Hf atom and 3 H on its O atoms. More starts were then made from these states' forms and their relatives' (with other ligands, or more or fewer, on this slab or a like one), and most were first relaxed and ranked with a second learned potential. Such a start led DFT to the given form of [the surface with 3 tfac on its Hf atom and 3 H on its O atoms]. This record's counts and times leave out that ranking, and the starts that weren't kept. Molecules' shapes and spins were searched with the learned potential OrbMol-v2. DFT relaxed the lowest one or few of each, and its own lowest is given. A lower form may exist."}, "known_errors": ["This sort missed our check against whether acetylacetone etches oxide powders continuously, a little or not at all, which tests only an order. Over 9 cases, the energy of an atom's whole removal from one flat face in r²SCAN+rVV10 put 7 of 20 like pairs (35%) in the measured order, where the mark was 75% and chance gives 50%. So these energies alone don't tell which oxides an acid etches. No other acid was tested. Split afterwards, 4 of 6 pairs of one valence were right, but only 3 of the other 14. The likely reason is that these energies lack the entropy of the gas that is used up, and so favour a metal that takes more ligands.", "A search with twice the effort and another seed led DFT to a form of one of the changed surfaces over 0.1 eV lower in 11 of 46 repeated cases (by up to 1.33 eV). Those repeats were made without any deeper search. On halides, slabs with 1.5 to 2.1 times the atoms changed 12 cases' energies by 0.076 eV on average (2.1% of their mean size), and by at most 0.22. VASP, on the same structures and where it found the same total moments, changed 26 cases' energies by 0.035 eV on average (1.3% of their mean size), and by at most 0.18. A finer k-mesh changed 24 cases' energies by 0.007 eV on average (0.2% of their mean size), and by at most 0.08.", "With two or more ligands on the atom, one search alone can miss a far lower form. ", "Molecules and crystals passed our check of the changes between like cases, against measured or tabulated enthalpies, which include the vibrations that these energies lack. r²SCAN+rVV10's mean errors, with their shares of the enthalpies' mean size, were 0.17 eV (5%) for 19 sublimations of halides, 0.10 eV (9%) for 13 gaseous dimers and adducts, 0.31 eV (33%) for 9 gas reactions that each exchange two to four F for Cl (half of it from InF₃ alone) and 0.33 eV (35%) for 4 reactions that form gaseous acetylacetonates. In the first two groups its values mostly lie above the enthalpies. On r²SCAN+rVV10's structures the four shares were 4, 8, 50 and 52% in HSE06-D3(BJ); 11, 10, 39 and 46% in rev-vdW-DF2; 43, 42, 41 and 53% in RPBE; 4, 5, 35 and 24% in ωB97M-V.", "Energies are electronic ones, extrapolated to no smearing, with no zero-point, thermal or entropy terms and no spin–orbit coupling. They hold for this slab and coverage, and the slab's size wasn't varied for this case.", "These are differences between minima. No barrier was calculated, nor any decomposition of the ligands, and each gas is the one written molecule, though some would condense or form larger ones."], "doubts": ["Some of these results are doubtful; see the notes after them."], "values": [{"quantity": "energy to take up the last ligand from its acid", "definition": "[the surface with 2 tfac on its Hf atom and 2 H on its O atoms] + Htfac → [the surface with 3 tfac on its Hf atom and 3 H on its O atoms]", "eV": {"r²SCAN+rVV10": -0.48, "HSE06-D3(BJ)": -0.16, "rev-vdW-DF2": -0.16, "ωB97M-V": -0.54}}], "notes": ["In the search for the surface with 2 tfac on its Hf atom and 2 H on its O atoms, the learned potential met a form 0.48 eV below its own lowest, in which a ligand was no longer bonded to the reacting atom, and which DFT didn't calculate. That form was passed over, so the state may be metastable.", "With 2 tfac, 1 of the surface's own O has changed site. That state's energy includes this, on which the methods can differ much.", "In the search for the surface with 3 tfac on its Hf atom and 3 H on its O atoms, the learned potential met a form 2.10 eV below the given one, in which a ligand was no longer bonded to the reacting atom, and which DFT didn't calculate. That form was passed over, so the state may be metastable.", "With 3 tfac, 1 proton lies under the surface, and no way there was calculated. So that state's energy isn't that of binding on top."], "states": {"about": "All of these are r²SCAN+rVV10's, unless a key names another method. An atom's number is its place in the cell, and a bonded neighbour is any atom within about 1.3 times the sum of the covalent radii. A slab's gap and edges are those of the whole thin slab at its k-points, surface states and underside included, so they aren't the material's own. The dipole is the whole cell's, and is positive where its positive end is on top. Numbers differ from state to state. Positions are those of the reacting atom, its ligands and their bonded neighbours, or of the atoms around a vacancy, with the vacuum along +z.", "each": [{"state": "the starting surface", "formula": "Hf₃₆O₇₂", "bonded_neighbours_Å": {"Hf99": "O106 1.97, O75 1.99, O96 2.11, O78 2.24, O102 2.26, O105 2.26"}, "bonds_that_tie_it_to_the_surface_Å": {"Hf99": [1.97, 1.99, 2.11, 2.24, 2.26, 2.26]}, "bader_charges_e": {"Hf99": 2.69}, "gap_eV": {"r²SCAN+rVV10": 4.56, "HSE06-D3(BJ)": 5.67}, "band_edges_from_the_vacuum_eV": {"r²SCAN+rVV10": {"highest_filled": -6.86, "lowest_empty": -2.3}, "HSE06-D3(BJ)": {"highest_filled": -7.54, "lowest_empty": -1.87}}, "dipole_e_Å": 0.0, "positions_Å": "O75 -0.26 2.71 12.28; O78 -3.05 3.57 12.62; O96 0.09 5.15 13.83; Hf99 -1.19 3.47 13.87; O102 -2.40 1.60 14.22; O105 -2.34 5.36 14.33; O106 0.33 2.60 14.77"}, {"state": "the surface with 2 tfac on its Hf atom and 2 H on its O atoms", "formula": "Hf₃₆C₁₀H₁₀O₇₆F₆", "other_starts_relaxed_by_dft_lie_higher_by_eV": [0.16, 1.28, 1.3, 1.32, 1.48], "bonded_neighbours_Å": {"Hf99": "O106 2.05, O75 2.08, O78 2.09, O134 2.15, O102 2.19, O105 2.24, O118 2.33", "H123": "O108 0.99", "H124": "O96 0.96"}, "bonds_that_tie_it_to_the_surface_Å": {"Hf99": [2.05, 2.08, 2.09, 2.19, 2.24]}, "ligands'_bonds_to_metal_atoms_Å": ["tfac: O109–Hf88 2.17, O118–Hf82 2.23, O118–Hf99 2.33", "tfac: O125–Hf89 2.13, F128–Hf91 2.54, O134–Hf99 2.15"], "rise_from_its_starting_place_Å": 0.03, "bader_charges_e": {"Hf99": 2.76, "O109": -1.25, "O118": -1.31, "O125": -1.26, "O134": -1.27}, "gap_eV": {"r²SCAN+rVV10": 2.64, "HSE06-D3(BJ)": 3.69}, "dipole_e_Å": 0.65}, {"state": "the surface with 3 tfac on its Hf atom and 3 H on its O atoms", "formula": "Hf₃₆C₁₅H₁₅O₇₈F₉", "other_starts_relaxed_by_dft_lie_higher_by_eV": [0.18, 0.18, 0.3, 0.3], "bonded_neighbours_Å": {"Hf99": "O106 1.94, O96 1.98, O140 2.14, O121 2.16, O105 2.20, O149 2.33, O126 2.60", "H109": "O108 0.97", "H110": "O75 0.97", "H111": "O102 0.98"}, "bonds_that_tie_it_to_the_surface_Å": {"Hf99": [1.94, 1.98, 2.2]}, "ligands'_bonds_to_metal_atoms_Å": ["tfac: O112–Hf89 2.18, O121–Hf99 2.16", "tfac: O126–Hf88 2.30, O126–Hf99 2.60, O135–Hf83 2.61, O135–Hf88 2.30", "tfac: O140–Hf99 2.14, O149–Hf93 2.50, O149–Hf99 2.33"], "rise_from_its_starting_place_Å": 1.51, "bader_charges_e": {"Hf99": 2.71, "O112": -1.24, "O121": -1.26, "O126": -1.27, "O135": -1.26, "O140": -1.24, "O149": -1.28, "sum over the ligands": -2.34}, "gap_eV": {"r²SCAN+rVV10": 2.36, "HSE06-D3(BJ)": 3.4}, "band_edges_from_the_vacuum_eV": {"r²SCAN+rVV10": {"highest_filled": -5.9, "lowest_empty": -3.55}, "HSE06-D3(BJ)": {"highest_filled": -6.58, "lowest_empty": -3.18}}, "dipole_e_Å": 0.7, "positions_Å": "O75 -0.30 2.64 12.27; Hf83 2.08 9.14 13.34; Hf88 2.05 5.76 13.49; Hf89 -4.24 2.00 13.52; Hf93 -1.12 7.04 13.58; O96 0.10 5.30 13.80; Hf99 -0.67 4.38 15.38; O102 -2.24 1.33 14.25; O105 -2.30 5.48 14.38; O106 0.09 2.69 14.82; O108 -5.22 6.25 14.90; H109 -5.55 5.44 15.33; H110 -1.13 2.98 12.65; H111 -1.48 1.85 14.61; O112 -4.47 1.63 15.66; C113 -4.88 2.09 16.75; C114 -5.84 1.17 17.52; F115 -6.36 1.74 18.61; F116 -5.18 0.07 17.92; F117 -6.88 0.75 16.76; C118 -4.55 3.30 17.33; C119 -3.44 4.08 16.96; C120 -3.33 5.46 17.53; O121 -2.52 3.64 16.21; H122 -5.15 3.65 18.16; H123 -4.24 5.76 18.03; H124 -3.13 6.15 16.70; H125 -2.50 5.51 18.24; O126 1.90 4.69 15.52; C127 2.66 4.89 16.53; C128 3.26 3.64 17.15; F129 4.36 3.33 16.37; F130 2.46 2.59 17.14; F131 3.72 3.82 18.38; C132 3.06 6.10 17.03; C133 2.75 7.31 16.36; C134 2.99 8.61 17.04; O135 2.32 7.30 15.17; H136 3.60 6.14 17.97; H137 2.52 9.42 16.49; H138 2.63 8.57 18.07; H139 4.07 8.79 17.08; O140 -0.14 4.35 17.45; C141 0.01 5.21 18.37; C142 0.26 4.57 19.74; F143 -0.89 4.03 20.20; F144 1.16 3.59 19.66; F145 0.69 5.45 20.66; C146 -0.10 6.58 18.29; C147 -0.42 7.25 17.09; C148 -0.58 8.72 17.11; O149 -0.57 6.63 15.98; H150 0.04 7.16 19.18; H151 0.12 9.17 16.39; H152 -1.57 8.97 16.72; H153 -0.45 9.14 18.10"}, {"state": "Htfac", "formula": "C₅H₅O₂F₃", "bonded_neighbours_Å": {"H1": "O11 1.02"}, "bader_charges_e": {"H1": 0.65, "O11": -1.19}}]}, "notes_on_the_results": {"doubts": ["In the surface with 3 tfac on its Hf atom and 3 H on its O atoms the ligands come within 2.3 Å of their periodic images, so its energy is that of a crowded layer."]}, "run_times": ["r²SCAN+rVV10 relaxation in our DFT code, with the learned potential PET-MAD choosing the steps, 13 runs (108 to 153 atoms): 40 to 1,173 s each on 16 vCPUs (AMD EPYC, AMD EPYC 9755, Intel Xeon, Intel Xeon 6975P-C).", "r²SCAN+rVV10 single point in our DFT code, with a search for lower electronic states, 13 runs (108 to 153 atoms): 88 to 895 s each on 16 vCPUs (AMD EPYC, AMD EPYC 9755, Intel Xeon).", "search for low forms with the learned potential PET-MAD and D3(BJ), 6 runs (111 to 153 atoms): 1,088 to 8,841 s each on 16 vCPUs (AMD EPYC, Intel Xeon).", "search for low forms with the learned potential PET-MAD and D3(BJ), 2 runs (108 to 111 atoms): 1,807 to 2,414 s each on 32 vCPUs (AMD EPYC).", "rev-vdW-DF2 single point in our DFT code, with a search for lower electronic states, 3 runs (108 to 153 atoms): 42 to 171 s each on 16 vCPUs (AMD EPYC, AMD EPYC 9755).", "RPBE single point in our DFT code, with a search for lower electronic states, 3 runs (108 to 153 atoms): 43 to 166 s each on 16 vCPUs (AMD EPYC, AMD EPYC 9755, Intel Xeon).", "HSE06-D3(BJ) single point in our DFT code, with a search for lower electronic states (108 atoms): 19 s on one H200.", "ωB97M-V single point in our DFT code, with a search for lower electronic states (108 atoms): 45 s on one H200.", "HSE06-D3(BJ) single point in our DFT code, with a search for lower electronic states (138 atoms): 1,564 s on 16 vCPUs (AMD EPYC 9755).", "ωB97M-V single point in our DFT code, with a search for lower electronic states (138 atoms): 4,677 s on 16 vCPUs (Intel Xeon).", "HSE06-D3(BJ) single point in our DFT code, with a search for lower electronic states (153 atoms): 24 s on one H100.", "ωB97M-V single point in our DFT code, with a search for lower electronic states (153 atoms): 54 s on one H100.", "search for a molecule's low forms with the learned potential OrbMol-v2 (15 atoms): 101 s on 8 vCPUs (AMD EPYC).", "r²SCAN+rVV10 relaxation of a molecule in our DFT code, with the learned potential OrbMol-v2 choosing the steps (15 atoms): 47 s on 16 vCPUs (AMD EPYC).", "r²SCAN+rVV10 single point of a molecule in our DFT code, with a search for lower electronic states (15 atoms): 43 s on 16 vCPUs (AMD EPYC).", "rev-vdW-DF2 single point of a molecule in our DFT code, with a search for lower electronic states (15 atoms): 20 s on 16 vCPUs (AMD EPYC).", "RPBE single point of a molecule in our DFT code, with a search for lower electronic states (15 atoms): 10 s on 16 vCPUs (AMD EPYC).", "HSE06-D3(BJ) single point of a molecule in our DFT code, with a search for lower electronic states (15 atoms): 19 s on one H200.", "ωB97M-V single point of a molecule in our DFT code, with a search for lower electronic states (15 atoms): 22 s on one H200."]}